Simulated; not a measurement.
{"formula": "La2ZnFeO6", "space_group": "R-3", "property": "relaxed structure and formation energy", "method": {"name": "r²SCAN+U (U = 2.5 eV on Fe)", "program": "dft", "known_error": "On oxides and halides with a U in our tests, it missed measured formation enthalpies by 0.03 eV per atom and volumes by 1% on average. Its competing phases and elements may have used any of our builds. Put on one zero, their energies agreed within 0.13 meV per atom in nine of ten, but about one magnetic run in fifty ended in another state."}, "notes": ["A learned potential took the relaxation's first steps, and DFT finished it. No distortion of lower symmetry was looked for, except any that an order of spins or orbitals brings, so the crystal may be unstable against one.", "The hull is built from a list of measured and predicted phases of these elements, in the same method. Most of those were relaxed by a learned potential and then loosely by DFT, which in a few left the potential's cell as it was.", "The energies of the metals with a U, and of O₂, F₂ and Cl₂, each have a shift that is fitted to measured formation enthalpies.", "The states at the Fermi level are averaged over about 0.1 eV.", "Through its 9 O, La shares faces with 1 Zn and 1 Fe, edges with 6 La, 3 Zn and 3 Fe, and corners with 6 La. Through its 6 O, Zn shares faces with 2 La, edges with 6 La, and corners with 6 Fe. Through its 6 O, Fe shares faces with 2 La, edges with 6 La, and corners with 6 Zn.", "The formation energy is relative to double hcp La, hcp Zn, Fe's fitted energy and O₂'s fitted energy.", "Our list of phases has no other structure of this formula, so none was compared.", "The relaxed crystal is itself among the listed phases, one from the Materials Project.", "r²SCAN+U can choose the wrong magnetic order, or give one to a crystal that really has none."], "caution": "Some of these results are doubtful; see the notes after them.", "structure": {"cell": {"a": 5.579, "c": 13.341}, "sites": [["La", "6c", 0, 0, 0.2502], ["Zn", "3a", 0, 0, 0], ["Fe", "3b", 0, 0, 0.5], ["O", "18f", 0.0097, 0.4394, 0.2489]], "relaxed_in": "r²SCAN+U (U = 2.5 eV on Fe)", "before_relaxation": {"source": "a calculated one from the Materials Project", "space_group": "R-3", "cell": {"a": 5.649, "c": 13.428}, "sites": [["La", "6c", 0, 0, 0.2507], ["Zn", "3a", 0, 0, 0], ["Fe", "3b", 0, 0, 0.5], ["O", "18f", 0.0106, 0.4309, 0.2493]]}}, "values": {"formation_energy_eV_per_atom": -2.714, "energy_above_hull_meV_per_atom": 24, "band_gap_eV": 0.0, "states_at_fermi_level_per_eV_per_atom": 0.13, "unenhanced_sommerfeld_coefficient_mJ_per_K2_per_mol_of_atoms": 0.3, "density_g_per_cm3": 6.86, "volume_Å3_per_atom": 11.99, "magnetic_order": "ferromagnetic", "kind_of_order_is_decided_in_this_method": true, "net_moment_μB_per_formula_unit": 4.0, "dimensions_of_bonding": 3, "is_polar": false, "nearest_neighbours_Å": {"Fe–O": 1.94, "Zn–O": 2.04, "La–O": 2.43}, "neighbours": {"La": "9 O (3 at 2.43, 3 at 2.75 and 3 at 2.79 Å) [3 more O at 3.15 Å]", "Zn": "6 O at 2.04 Å [ZnO₆ octahedron]", "Fe": "6 O at 1.94 Å [FeO₆ octahedron]", "O": "1 Fe at 1.94 Å, 1 Zn at 2.04 Å (Fe–O–Zn 159°) and 3 La (1 at 2.43, 1 at 2.75 and 1 at 2.79 Å)"}, "shortest_distances_of_other_pairs_Å": {"La–Fe": 3.33, "La–Zn": 3.34, "La–La": 3.91, "Zn–Fe": 3.91}, "lowest_mixture_of_other_formulas": [{"formula": "LaFeO3", "space_group": "Pnma", "share_of_atoms": 0.5, "formation_energy_eV_per_atom": -2.848, "structure_is_from": "the Materials Project"}, {"formula": "La2O2(O2)", "space_group": "C2/m", "share_of_atoms": 0.3, "formation_energy_eV_per_atom": -3.24, "structure_is_by_analogy": true}, {"formula": "ZnO", "space_group": "P6_3mc", "share_of_atoms": 0.2, "formation_energy_eV_per_atom": -1.71, "structure_is_from": "the Materials Project"}], "energy_above_that_mixture_meV_per_atom": 24}, "notes_on_the_results": {"notes": ["The Fe ions lie on a symmetry axis and, by a rough count from the net moment, may have their d level partly filled, and no run started from a Jahn–Teller distortion that alternates from ion to ion. So r²SCAN+U could have missed a gap that needs such a distortion, or an order of the orbitals or charges.", "Occupations of the d shells' natural orbitals, out of 1 for each spin, with U = 2.5 eV on Fe: Fe, majority 1.00 × 3, 0.90 × 2 and minority 0.32 × 2, 0.12 × 3.", "The electrons with a U may settle in several states, and this is the lowest that a search found in this cell.", "Its electrons could fill whole bands, but these overlap the next by at least 1.26 eV.", "The crystal comes out as a metal with its U, which suits insulators: a U favours moments, and an order of charges or orbitals that would open a gap can be missed."]}, "run_times": {"relaxation_and_ground_state": ["r²SCAN+U single point, 10 runs (spin-polarised): from 7 s (10 atoms, 50 k-points, light settings) to 20 s (10 atoms, 162 k-points, light settings) on 4 vCPUs, summing to 2.1 min.", "r²SCAN+U single point, 8 runs (spin-polarised): from 9 s (20 atoms, 108 k-points, light settings) to 29 s (40 atoms, 64 k-points, light settings) on 16 vCPUs, summing to 1.9 min.", "r²SCAN+U single point (20 atoms, 108 k-points, spin-polarised, light settings): 3 s on one H100 GPU.", "r²SCAN+U search for the lowest filling of the orbitals, 4 runs (spin-polarised, light settings): from 5 s (10 atoms, 3×3×3 k-mesh) to 2.0 min (20 atoms, 12 k-points) on 4 vCPUs, summing to 2.3 min.", "r²SCAN+U relaxation, 2 runs (10 atoms, spin-polarised): 9 s (80 k-points, 6 steps) and 25 s (7×7×7 k-mesh, 5 steps) on 4 vCPUs (AMD EPYC 9R45).", "r²SCAN+U relaxation, 2 runs (20 atoms, spin-polarised): 6 s (96 k-points, 6 steps) and 13 s (196 k-points, 15 steps) on one H100 GPU.", "r²SCAN+U relaxation, 5 runs (spin-polarised): from 20 s (20 atoms, 168 k-points, 2 steps) to 2.0 min (40 atoms, 84 k-points, 6 steps) on 16 vCPUs, summing to 7.0 min.", "r²SCAN+U single point (10 atoms, 162 k-points, light settings): 10 s on 4 vCPUs (Intel Xeon 6975P-C).", "r²SCAN+U single point (10 atoms, 162 k-points, light settings): 5 s on one H100 GPU.", "r²SCAN+U relaxation (20 atoms, 405 k-points, spin-polarised, 6 steps): 2.4 min on 16 vCPUs (AMD EPYC).", "r²SCAN+U single point with band energies, 2 runs (10 atoms, 9×9×9 k-mesh, spin-polarised): 4 s (bands at 294 k-points) and 4 s (bands at 29 k-points) on one H100 GPU.", "r²SCAN+U single point with band energies (10 atoms, 9×9×9 k-mesh, bands at 15 k-points, spin-polarised): 14 s on 16 vCPUs (Intel Xeon).", "Together these used 3.4 vCPU-hours and 34 s of an H100."]}}